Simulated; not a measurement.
{"formula": "Cu2MnSnTe3S", "space_group": "Cm", "property": "band gap", "method": {"name": "HSE06, without phonons or spin–orbit coupling, but for the values that name the coupling", "program": "dft", "known_error": "In our tests on 44 magnetic insulators of 3d metals, HSE06 missed the measured gap, mostly an edge of absorption, by 0.7 eV on average, and was usually too wide."}, "notes": ["Whether the gap is direct is judged in the zone of the magnetic cell, which is twice as large as the crystal's primitive cell and folds its bands.", "HSE06 can hold up moments and open a false gap in a compound that is really a metal, as many with one d electron or a mixed valence are.", "That is with the moments along c, and is only an estimate, since a magnet's band edges may be other states in the two methods.", "The remaining notes are on the crystal's structure and ground state.", "r²SCAN+rVV10 can choose the wrong magnetic order, or give one to a crystal that really has none."], "values": {"band_gap_eV": 0.87, "gap_type": "direct", "least_direct_gap_eV": 0.87, "band_gap_with_spin_orbit_eV": 0.81}, "structure": {"cell": {"a": 8.443, "b": 8.444, "c": 7.249, "beta": 125.16}, "sites": [["Cu", "4b", 0, 0.2249, 0], ["Mn", "2a", 0.4517, 0, 0.4487], ["Sn", "2a", 0.0016, 0, 0.4728], ["Te", "2a", 0.5978, 0, 0.1971], ["Te", "4b", 0.1274, 0.261, 0.7554], ["S", "2a", 0.1046, 0, 0.2105]], "relaxed_in": "r²SCAN+rVV10", "starting_structure": "a calculated one from the Open Quantum Materials Database"}, "ground_state": {"method": "r²SCAN+rVV10", "program": "dft", "energy_above_hull_meV_per_atom": 84, "band_gap_eV": 0.33, "band_gap_with_spin_orbit_eV": 0.27, "magnetic_order": "antiferromagnetic"}, "notes_on_the_results": {"notes": ["The gap with spin–orbit coupling is HSE06's, less the 0.06 eV that the coupling takes from the gap in r²SCAN+rVV10 on this structure.", "The coupling changes the ground state's gap by at most a third, and on average narrows its direct gaps by under a third of the least one, so the bands are taken not to be inverted by it."]}, "run_times": {"this_property": ["HSE06 single point with band energies, 2 runs (16 atoms, 18 k-points, bands at 6 k-points, spin-polarised): 86 to 87 s each on 16 vCPUs (AMD EPYC).", "PBEsol+U single point, 2 runs (16 atoms, 8 k-points, spin-polarised): 15 to 17 s each on 4 vCPUs (AMD EPYC).", "PBEsol+U search for the lowest filling of the orbitals (16 atoms, 8 k-points, spin-polarised, light settings): 38 s on 4 vCPUs (Intel Xeon).", "Together these used 51 vCPU-minutes."]}}